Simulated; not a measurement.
{"formula": "ZnAs2", "space_group": "P2_1/c", "property": "Seebeck coefficient against doping and temperature", "of": {"carriers": "holes"}, "method": {"name": "Boltzmann equation at a constant relaxation time, on r²SCAN's bands with spin–orbit coupling", "program": "The DFT code and BoltzTraP2 26.3.1", "known_error": "In our tests on 18 doped crystals with gaps under 1 eV in r²SCAN, it missed 76 measured coefficients by 24 μV/K in the median, and nine in ten by under 100. Our checks add no k-points between the lines that a note describes, so a value can occasionally be off by several times what they show, above all where many bands cross near an edge, as in a supercell."}, "notes": ["The undoped values hang on the gap, and the coefficient above all on the assumption that electrons and holes have the same relaxation time. At 300 K they hold only for a perfect crystal, since a real one's defects can outnumber so few carriers.", "Each mass is that of one parabolic band with as many holes and the same conductivity or Seebeck coefficient. Those are of the holes alone, and count the undoped crystal's own among them.", "While one sign of carrier conducts, the coefficient depends on how the relaxation time changes with energy, and not on its length. The second set of values has scattering in proportion to the density of states, which in doped crystals missed measurements by more, nearly always falling short, and sometimes had the wrong sign.", "The highest power factor is sought among the dopings of 10¹⁷ to 10²¹ per cm³ that give the coefficient the carriers' own sign, and leave the Fermi level within 0.5 eV of the gap.", "Doping only moves the Fermi level in the static crystal's bands, which is crude at 10²¹ per cm³. Phonon drag and polarons are left out, and whether the crystal can be so doped or so heated isn't calculated."], "caution": "Some of these results are doubtful; see the notes after them.", "structure": {"cell": {"a": 9.274, "b": 7.69, "c": 8.015, "beta": 102.48}, "sites": [["Zn", "4e", 0.0817, 0.2493, 0.3946], ["Zn", "4e", 0.3888, 0.6002, 0.2232], ["As", "4e", 0.067, 0.7442, 0.8924], ["As", "4e", 0.2377, 0.5127, 0.4329], ["As", "4e", 0.2434, 0.5082, 0.9364], ["As", "4e", 0.3852, 0.5759, 0.7194]], "relaxed_in": "r²SCAN", "starting_structure": "a measured one from the Crystallography Open Database"}, "values": {"net_doping_per_cm3": [1e+18, 1e+19, 1e+20, 1e+21], "seebeck_coefficient_microvolt_per_K": {"300 K": [464, 270, 100, 24], "600 K": [505, 354, 169, 50], "900 K": [52, 359, 218, 75]}, "seebeck_coefficient_with_scattering_by_density_of_states_microvolt_per_K": {"300 K": [409, 220, 65, -15], "600 K": [222, 298, 118, -4], "900 K": [-225, 149, 156, 17]}, "seebeck_coefficient_by_axis_microvolt_per_K": {"best conducting": {"300 K": [463, 268, 99, 27], "600 K": [517, 354, 169, 54], "900 K": [109, 369, 219, 78]}, "second": {"300 K": [467, 272, 100, -8], "600 K": [476, 350, 161, 8], "900 K": [-25, 327, 200, 42]}, "third": {"300 K": [498, 306, 136, 40], "600 K": [301, 404, 218, 71], "900 K": [-270, 245, 266, 97]}}, "conductivity_over_relaxation_time_1e18_per_ohm_m_s": {"300 K": [0.091, 0.89, 7.8, 41], "600 K": [0.08, 0.75, 6.9, 39], "900 K": [0.29, 0.68, 5.8, 36]}, "conductivity_over_relaxation_time_by_axis_1e18_per_ohm_m_s": {"best conducting": {"300 K": [0.23, 2.2, 19, 100], "600 K": [0.2, 1.9, 17, 98], "900 K": [0.64, 1.7, 14, 92]}, "second": {"300 K": [0.041, 0.41, 3.6, 14], "600 K": [0.037, 0.34, 3.1, 13], "900 K": [0.15, 0.3, 2.5, 12]}, "third": {"300 K": [0.0042, 0.042, 0.5, 6.2], "600 K": [0.0067, 0.051, 0.55, 5.8], "900 K": [0.076, 0.071, 0.56, 5.4]}}, "undoped_seebeck_coefficient_microvolt_per_K": {"300 K": -207, "600 K": -93, "900 K": -59}, "undoped_seebeck_coefficient_with_scattering_by_density_of_states_microvolt_per_K": {"300 K": -796, "600 K": -396, "900 K": -249}, "undoped_seebeck_coefficient_by_axis_microvolt_per_K": {"best conducting": {"300 K": -1, "600 K": 10, "900 K": -5}, "second": {"300 K": -426, "600 K": -207, "900 K": -121}, "third": {"300 K": -864, "600 K": -456, "900 K": -314}}, "undoped_conductivity_over_relaxation_time_1e18_per_ohm_m_s": {"300 K": 8.4e-05, "600 K": 0.031, "900 K": 0.29}, "undoped_conductivity_over_relaxation_time_by_axis_1e18_per_ohm_m_s": {"best conducting": {"300 K": 0.00016, "600 K": 0.061, "900 K": 0.62}, "second": {"300 K": 5.5e-05, "600 K": 0.019, "900 K": 0.16}, "third": {"300 K": 3.3e-05, "600 K": 0.011, "900 K": 0.091}}, "undoped_carriers_of_each_sign_per_cm3": {"300 K": 330000000000000.0, "600 K": 1.5e+17, "900 K": 1.9e+18}, "fermi_level_below_the_valence_band_top_eV": {"300 K": [-0.07, -0.01, 0.08, 0.34], "600 K": [-0.21, -0.09, 0.06, 0.32], "900 K": [-0.3, -0.19, 0.01, 0.3]}, "conductivity_mass_in_electron_masses": {"300 K": [0.31, 0.32, 0.36, 0.69], "600 K": [0.37, 0.38, 0.41, 0.73], "900 K": [0.45, 0.45, 0.48, 0.77]}, "seebeck_mass_in_electron_masses": {"300 K": [0.8, 0.8, 0.78, 0.8], "600 K": [0.79, 0.79, 0.78, 0.84], "900 K": [0.8, 0.8, 0.81, 0.86]}, "highest_power_factor_over_relaxation_time_1e10_W_per_m_K2_s": {"300 K": 8.8, "600 K": 20, "900 K": 30}, "doping_at_that_power_factor_per_cm3": {"300 K": 4e+19, "600 K": 1e+20, "900 K": 2e+20}, "seebeck_coefficient_at_that_power_factor_microvolt_per_K": {"300 K": 153, "600 K": 158, "900 K": 162}, "gap_of_these_bands_eV": 0.5}, "ground_state": {"method": "r²SCAN", "program": "dft", "energy_above_hull_meV_per_atom": 0, "magnetic_order": "none"}, "notes_on_the_results": {"notes": ["The undoped crystal's own electrons and holes change the coefficient by 10 μV/K or more up to 10¹⁸ per cm³ at 600 K and up to 10¹⁹ at 900 K, and the second set's often at heavier doping and lower temperature too. Those values hang on the gap, and on giving electrons and holes the same relaxation time. r²SCAN usually makes a gap too narrow. HSE06 gives these bands a gap of 0.91 eV.", "The bands have a gap of 0.50 eV, against a gap of 0.52 eV without spin–orbit coupling.", "Within 0.3 eV of their top, the valence bands have maxima at Γ (one valley).", "The sums count the calculated bands' states within 1.2 eV of the band edges, with BoltzTraP2's limit on the Fermi function's argument (fd._FD_XMAX) set to 60. For the second set, our script finds the mean squared velocity at each energy in bins of 0.005 meV, on up to eight randomly shifted k-meshes.", "BoltzTraP2 interpolated the bands from 1,573 k-points that symmetry leaves distinct, and misses further points near the edges by about 1 meV. The crystal's lattice planes lie up to 9.1 Å apart, so each k-point near a band edge was put on a line of 12 across the zone, at right angles to those planes. As a check, the sums were repeated with lines of half as many, and with a Fourier series that is smoother from one line to the next, each time with other random shifts. That changes the given tables of Seebeck coefficients and conductivities by 2% or less, with a coefficient's size taken as at least 86 μV/K and at most 500.", "The values without an axis are for grains of all orientations side by side. In so low a symmetry the axes are the conductivity's principal ones, which are found anew at each doping and temperature. It can conduct under 5% as well along the third as it does at best, so the coefficient there is of little use, and a few carriers of the other sign can set it.", "The remaining notes are on the crystal's structure and ground state.", "At its size, the gap in r²SCAN is typically 20 to 40% too narrow, by our tests, and can be under half the real one."]}, "run_times": {"this_property": ["r²SCAN+SOC single point with band energies, 15 runs (24 atoms, 36 k-points): from 82 s (bands at 26 k-points) to 4.2 min (bands at 123 k-points) on 16 vCPUs, summing to 44 min.", "BoltzTraP2, band interpolation and Boltzmann transport, 3 runs (24 atoms, 11 bands): from 23 s (1,573 irreducible k-points) to 50 s (1,465 irreducible k-points) on 4 vCPUs (Intel Xeon), summing to 1.9 min.", "BoltzTraP2, band interpolation and search for valleys (24 atoms, 11 bands, 475 irreducible k-points): 7 s on 4 vCPUs (AMD EPYC).", "Together these used 12 vCPU-hours."]}}